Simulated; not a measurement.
{"formula": "Hf3InC", "space_group": "Cmcm", "property": "plasma frequency and Fermi velocity", "method": {"name": "r²SCAN", "program": "The DFT code and BoltzTraP2 26.3.1", "known_error": "In our tests on 28 metals, its plasma frequencies missed the measured ones by 13% in the median and were mostly too high, most of all in the magnets Fe and FeSn, at 1.7 and 2.6 times the measured."}, "notes": ["BoltzTraP2 interpolated the bands from 220 irreducible k-points. The sums over the Fermi surface are at 300 K, without spin–orbit coupling. The plasma frequency is Drude's, unscreened. All electrons are taken to have one mean free path λ, which isn't calculated. Correlations that make electrons heavier are left out."], "values": {"plasma_frequency_eV": 4.06, "rms_fermi_velocity_1e5_m_per_s": 4.8, "resistivity_times_mean_free_path_1e-16_ohm_m2": 15.0, "lowest_plasma_frequency_eV": 2.41, "highest_plasma_frequency_eV": 5.52, "resistivity_times_mean_free_path_along_best_axis_1e-16_ohm_m2": 8.32, "resistivity_times_mean_free_path_along_worst_axis_1e-16_ohm_m2": 37.5}, "structure": {"cell": {"a": 3.372, "b": 11.815, "c": 9.165}, "sites": [["Hf", "4c", 0, 0.0331, 0.25], ["Hf", "8f", 0, 0.3757, 0.0373], ["In", "4c", 0, 0.7475, 0.25], ["C", "4a", 0, 0, 0]], "relaxed_in": "r²SCAN", "starting_structure": "a calculated one from the Alexandria database"}, "ground_state": {"method": "r²SCAN", "program": "dft", "energy_above_hull_meV_per_atom": 16, "magnetic_order": "none"}, "notes_on_the_results": {"notes": ["The plasma frequency is 5.52 eV along a, 3.65 along c and 2.41 along b, with a root mean square of 4.06. On their own k-mesh, these sums have 0.50 states per eV and atom at the Fermi level.", "The resistivity times λ is 8.32 × 10⁻¹⁶ Ω m² along a, 18.6 along c and 37.5 along b, with a harmonic mean of 15.0."]}, "run_times": {"this_property": ["r²SCAN single point with band energies, 3 runs (10 atoms, 288 k-points): from 11 s (bands at 88 k-points) to 19 s (bands at 220 k-points) on 16 vCPUs, summing to 47 s.", "BoltzTraP2, band interpolation and Boltzmann transport, 2 runs (10 atoms, 6 bands): 3 s (88 irreducible k-points) and 4 s (220 irreducible k-points) on 4 vCPUs (AMD EPYC).", "Together these used 13 vCPU-minutes."]}}